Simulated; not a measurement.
{"formula": "Cu2FeSnSe4", "space_group": "I-42m", "property": "electric field gradients and quadrupole couplings", "method": {"name": "r²SCAN", "program": "dft", "known_error": "In our tests on 74 crystals, none a known magnet or with a U, 83 quadrupole couplings lay typically 10% from the measured ones, but small ones can be far off, and in four salts with nearly degenerate d orbitals Fe's Mössbauer splittings were mostly 1.6 to 3 times too large."}, "notes": ["The gradients are for atoms at rest. Vzz is the tensor's principal value of largest size. A coupling is the size of eQVzz/h, for the isotope's tabulated quadrupole moment Q (Stone, IAEA, INDC(NDS)-0833, 2021).", "Spin–orbit coupling is left out, which can move the gradients at and beside Sn. In our tests it moved some heavy elements' by next to nothing, and Bi's in Bi₂Se₃ by over half.", "The gradients are those of the magnetic state, whose order, uneven filling of the orbitals or slight distortion can give a site a gradient or an asymmetry that the structure's symmetry forbids. Where it makes a site's atoms differ, the largest is given. An NQR line leaves out the hyperfine field of that order, which would split it.", "The remaining notes are on the crystal's structure and ground state.", "r²SCAN can choose the wrong magnetic order, or give one to a crystal that really has none."], "caution": "The crystal's structure or ground state is in some doubt; see the notes after the results.", "structure": {"cell": {"a": 5.73, "c": 11.207}, "sites": [["Cu", "4d", 0, 0.5, 0.25], ["Fe", "2a", 0, 0, 0], ["Sn", "2b", 0, 0, 0.5], ["Se", "8i", 0.2381, 0.2381, 0.1334]], "relaxed_in": "r²SCAN", "starting_structure": "a calculated one from the Materials Project"}, "values": {"sites": {"Cu": {"Vzz_1e21_V_per_m2": -0.74, "asymmetry": 0.11, "Vzz_axis": "along c", "isotope": "63Cu", "quadrupole_coupling_size_MHz": 3.92, "highest_NQR_line_MHz": 1.96}, "Fe": {"Vzz_1e21_V_per_m2": -12.8, "asymmetry": 0.03}, "Sn": {"Vzz_1e21_V_per_m2": 1.06, "asymmetry": 0.16}, "Se": {"Vzz_1e21_V_per_m2": 24.4, "asymmetry": 0.04}}}, "ground_state": {"method": "r²SCAN", "program": "dft", "energy_above_hull_meV_per_atom": 15, "magnetic_order": "antiferromagnetic"}, "notes_on_the_results": {"notes": ["By Löwdin's projections, Cu's d orbitals hold 9.80 electrons, and dxy + dx²−y² − (dxz + dyz)/2 − dz² is −0.03, with z along the axis of Vzz. These counts move charge from anions to cations, so they compare only between sites with like neighbours, and to about 0.03 electron. A positive imbalance makes Vzz more positive, but uneven p orbitals, which aren't counted, often outweigh it.", "The remaining notes are on the crystal's structure and ground state.", "Without a U, the gap in r²SCAN of a compound with moments on an open d shell can be several times too narrow."]}, "run_times": {"this_property": ["r²SCAN single point with electric field gradients (16 atoms, 216 k-points, spin-polarised): 1.7 min on 16 vCPUs (AMD EPYC).", "r²SCAN single point (16 atoms, 216 k-points, spin-polarised): 2.3 min on 16 vCPUs (AMD EPYC).", "Together these used 63 vCPU-minutes."]}}